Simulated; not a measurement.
{"formula": "C12H8O3", "space_group": "P-1", "property": "Bader charges", "method": {"name": "r²SCAN+rVV10, with Bader's analysis of the density", "program": "our DFT code", "known_error": "In our tests on over 100 crystals, our DFT code's and VASP's mean charges of an element differed by 0.01 e in the median, and by about 0.3 e at most, in perchlorates, where our DFT code's match a calculation with all the electrons."}, "notes": ["Sites are numbered by element in the order of the structure's list, and are given only where an element's atoms differ by 0.05 e or more.", "A Bader charge is not an oxidation state: in a salt it's usually smaller, and in an alloy it also counts how the atoms share the space.", "Our own script averages the atoms' charges, and gives any maximum of the density on a bond between two like atoms of a non-metal or metalloid to those atoms.", "The remaining notes are on the crystal's structure and ground state.", "In a crystal of molecules, the gap in r²SCAN+rVV10 was typically 35 to 45% narrower than by G₀W₀ in our tests."], "values": {"mean_charges_e": {"C": 0.24, "H": 0.08, "O": -1.18}, "charges_of_unlike_sites_e": {"C1": 0.05, "C2": 0.02, "C3": 1.49, "C4": 0.4, "C5": 0.0, "C6": -0.03, "C7": 0.48, "C8": -0.01, "C9": 0.51, "C10": -0.03, "C11": 0.08, "C12": -0.02, "H1": 0.08, "H2": 0.08, "H3": 0.08, "H4": 0.07, "H5": 0.03, "H6": 0.05, "H7": 0.08, "H8": 0.13, "O1": -1.15, "O2": -1.24, "O3": -1.15}, "mean_basin_volumes_Å3": {"C": 9.4, "H": 6.4, "O": 15.9}}, "structure": {"cell": {"a": 7.087, "b": 7.212, "c": 9.154, "alpha": 70.27, "beta": 81.67, "gamma": 75.22}, "sites": [["C", "2i", 0.0177, 0.1769, 0.0711], ["C", "2i", 0.0401, 0.5321, 0.6886], ["C", "2i", 0.0499, 0.9455, 0.7842], ["C", "2i", 0.0709, 0.3899, 0.8329], ["C", "2i", 0.0794, 0.6823, 0.0631], ["C", "2i", 0.1532, 0.3945, 0.3519], ["C", "2i", 0.2146, 0.1757, 0.0395], ["C", "2i", 0.2722, 0.6071, 0.1056], ["C", "2i", 0.2888, 0.9446, 0.2844], ["C", "2i", 0.3066, 0.4629, 0.2503], ["C", "2i", 0.3565, 0.0594, 0.1456], ["C", "2i", 0.4113, 0.8155, 0.4147], ["H", "2i", 0.159, 0.5858, 0.6112], ["H", "2i", 0.1832, 0.2801, 0.4637], ["H", "2i", 0.3566, 0.859, 0.5193], ["H", "2i", 0.3918, 0.6572, 0.027], ["H", "2i", 0.405, 0.6576, 0.4397], ["H", "2i", 0.4561, 0.3989, 0.2832], ["H", "2i", 0.4381, 0.1691, 0.6162], ["H", "2i", 0.5098, 0.0618, 0.1259], ["O", "2i", 0.097, 0.9404, 0.3178], ["O", "2i", 0.2166, 0.9629, 0.7387], ["O", "2i", 0.2508, 0.3025, 0.8961]], "relaxed_in": "r²SCAN+rVV10", "starting_structure": "a measured one from the Crystallography Open Database"}, "ground_state": {"method": "r²SCAN+rVV10", "program": "our DFT code", "energy_above_hull_meV_per_atom": 227, "magnetic_order": "none"}, "run_times": {"this_property": ["Our DFT code, r²SCAN+rVV10 single point with Bader charges (46 atoms, 100 k-points): 41 s on 16 vCPUs (Intel Xeon)."]}}